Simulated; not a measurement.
{"material": "P6₃/mmc Hf₃Al₃C₅(0001) on Pnma Cr₃C(010)", "family": "joints between two conductors", "design": {"substrate": "Cr3C", "film": "Hf3Al3C5", "fit": 1}, "method": "One abrupt interface between two stoichiometric slabs in vacuum, at 0 K, with the film strained to the substrate. Indices are on the axes of each space group's standard setting. Each crystal was relaxed beforehand in r²SCAN+rVV10 in VASP. The learned potential PET-MAD ranked its faces and endings, and with D3 chose the arrangement, and but for magnetic metals and some other magnets set the film's thinning and inner displacements and each slab's far face, which DFT holds as they are. r²SCAN+rVV10 in our DFT code (PAW, 480 eV, dipole correction) relaxed up to 6 Å on each side of the interface, and the same atoms of each slab alone, for up to three pairs of endings. The values are those of the pair with the highest work of separation less the cost of its two cuts, which is the potential's less what the bare slabs gain in DFT.", "check_against_measurements": {"summary": "The works were compared with published values for 30 pairs. The 6 pairs of solid elements, whose values rest on estimated surface energies, were 0.27 J/m² off (root mean square), but the 24 of a metal on a carbide, nitride or boride, mostly measured as liquid drops and then raised by 28% (the median by which the solid metals' calculated surface energies exceed their liquids' measured surface tensions), were 1.3 J/m² too high on average, and their differences hardly beat predicting none (1.15 against 1.26 J/m²). The work functions of 41 faces, nearly all of elements, were 0.31 eV off, and 0.11 eV too low on average. Works between other compounds, and the distance, are unchecked. About a fifth of the library was added after this comparison: most of its magnets, ordered alloys and semimetals, every crystal of over 24 atoms, and those with Pr, Nd or a noble gas.", "properties": {"work of separation": {"bar": "missed, with an error in a change of 1.18 J/m², against a bar of 0.45 and 1.44 for predicting no change", "least_change_taken_as_resolved": "1.45 J/m²"}, "contact potential": {"bar": "missed, with an error in a change of 0.41 eV, against a bar of 0.30 and 0.82 for predicting no change", "least_change_taken_as_resolved": "0.45 eV"}}}, "warnings": ["Nothing tests how far the two crystals would react in time, or whether this interface could be grown. Other faces, endings or oxygen contents can give very different values."], "caution": "Some of these results are doubtful; see the notes after them.", "substrate": {"formula": "Cr3C", "space_group": "Pnma", "lattice_lengths_A": [5.187, 6.558, 4.47], "face": "(010)", "cells_in_the_ending": 1, "outer_planes_before_relaxing": "Cr₂, Cr₂ at 0.7 Å, Cr₂C₂ at 2.0 Å", "on_the_relaxed_bare_face": "each element's outermost atom lies at a depth of 0.0 Å for Cr and 1.9 Å for C", "bare_work_function_eV": 4.73}, "film": {"formula": "Hf3Al3C5", "space_group": "P6_3/mmc", "lattice_lengths_A": [3.312, 3.312, 27.327], "face": "(0001)", "cells_in_the_ending": 1, "outer_planes_before_relaxing": "Al, C at 0.7 Å, Hf at 2.2 Å", "on_the_relaxed_bare_face": "each element's outermost atom lies at a depth of 0.0 Å for Al, 0.5 Å for C and 2.2 Å for Hf", "note": "The lattice lengths are the unstrained crystal's, and the bare levels the strained film's.", "bare_work_function_eV": 2.75}, "fit": "9 cells of Hf₃Al₃C₅(0001) on 4 of Cr₃C(010), with [2-1-10] along [102], in 92.7 Å² and 227 atoms; the film is strained by +4.4% and +3.9% in the plane and −2.1% along its normal", "values": {"work_of_separation_J_per_m2": 4.01, "shortest_distance_across_A": 2.01, "contact_potential_eV": -1.98}, "standard_errors": {}, "definitions": {"work_of_separation_J_per_m2": "The energy to part the interface into two relaxed slabs, with the film still strained.", "shortest_distance_across_A": "The shortest distance between an atom of the substrate and one of the film.", "contact_potential_eV": "The film's work function less the substrate's, on the bare faces that join."}, "search": ["the learned potential PET-MAD, with D3's dispersion, relaxed 48 placings of 6 pairs of endings, and has a work of separation of 3.99 J/m² for this one", "Cr₃C ends, before relaxing and in one cell of its face, in Cr₂, Cr₂ at 0.7 Å, Cr₂C₂ at 2.0 Å", "Hf₃Al₃C₅ ends, before relaxing and in one cell of its face, in Al, C at 0.7 Å, Hf at 2.2 Å"], "other_endings": ["in the same DFT with Hf₃Al₃C₅ ending in AlC, Al at 2.0 Å, C at 2.7 Å, which ranks 0.21 J/m² behind: contact potential −0.01 eV and work of separation 3.83 J/m², with a bare work function of 4.73 eV for Hf₃Al₃C₅ and C–Cr nearest across (its joined cell's furthest atom, of Cr, moved 0.60 Å)", "in the same DFT with Cr₃C ending in Cr₂, Cr₂C₂ at 1.3 Å, Cr₂ at 2.6 Å, which ranks 0.73 J/m² behind: contact potential −1.55 eV and work of separation 3.55 J/m², with a bare work function of 4.30 eV for Cr₃C and C–Cr nearest across (its joined cell's furthest atom, of Al, moved 1.05 Å)"], "bonding": "shortest distance across 2.01 Å (C–Cr, the film's atom first); contacts within 1.17 times their covalent radii and 0.7 Å of both atoms' shortest: C–Cr 7.5 per nm² at 2.01–2.45 Å, Al–Cr 35.6 per nm² at 2.39–3.01 Å", "structure": {"cell_A": [[8.94, 5.187, 0.0], [-8.94, 5.187, 0.0], [0.0, 0.0, 38.4]], "symbols": "Cr Cr C C Cr Cr Cr Cr Cr Cr C C Cr Cr Cr Cr Cr Cr C C Cr Cr Cr Cr Cr Cr C C Cr Cr Cr Cr Cr Cr C C Cr Cr Cr Cr Cr Cr C C Cr Cr Cr Cr Cr Cr C C Cr Cr Cr Cr Cr Cr C C Cr Cr Cr Cr Cr Cr C C Cr Cr Cr Cr Cr Cr C C Cr Cr Cr Cr Cr Cr C C Cr Cr Cr Cr Cr Cr C C Cr Cr Cr Cr Cr Cr C C Cr Cr Cr Cr Cr Cr C C Cr Cr Cr Cr Cr Cr C C Cr Cr Cr Cr Cr Cr C C Cr Cr Cr Cr Al C Al C Hf C Hf C Hf C Al Al C Al C Hf C Hf C Hf C Al Al C Al C Hf C Hf C Hf C Al Al C Al C Hf C Hf C Hf C Al Al C Al C Hf C Hf C Hf C Al Al C Al C Hf C Hf C Hf C Al Al C Al C Hf C Hf C Hf C Al Al C Al C Hf C Hf C Hf C Al Al C Al C Hf C Hf C Hf C Al", "substrate_atoms": 128, "positions_from_the_learned_potential_A": [[8.29, 5.1, 6.67], [-1.59, 7.69, 6.67], [4.66, 3.29, 6.7], [-2.43, 5.88, 6.7], [-3.78, 6.84, 7.69], [6.02, 4.25, 7.69], [-0.71, 8.69, 8.57], [-1.52, 6.1, 8.57], [-3.76, 5.34, 9.77], [-2.94, 7.94, 9.77], [-0.29, 7.11, 9.8], [7.0, 4.52, 9.8], [-1.52, 6.09, 11.07], [-0.71, 8.68, 11.07], [5.99, 4.28, 11.8], [-3.76, 6.88, 11.8], [8.25, 5.06, 13.08], [-1.55, 7.65, 13.08], [4.79, 3.25, 13.08], [-2.55, 5.84, 13.08], [-3.82, 6.85, 14.3], [6.03, 4.28, 14.29], [-0.64, 8.73, 15.08], [-1.59, 6.13, 15.07], [-3.88, 5.43, 16.41], [-3.0, 8.0, 16.26], [-0.25, 7.07, 16.25], [7.02, 4.52, 16.26], [-1.65, 6.06, 17.48], [-0.82, 8.53, 17.53], [6.33, 4.4, 18.41], [-3.54, 7.26, 18.25], [3.82, 5.1, 6.67], [2.88, 2.51, 6.67], [0.19, 3.29, 6.7], [-6.9, 5.88, 6.7], [0.68, 1.66, 7.69], [1.55, 4.25, 7.69], [3.76, 3.51, 8.57], [-5.99, 6.1, 8.57], [-8.23, 5.34, 9.77], [1.53, 2.75, 9.77], [-4.76, 7.11, 9.8], [2.53, 4.52, 9.8], [-5.99, 6.09, 11.07], [3.76, 3.5, 11.07], [1.52, 4.28, 11.8], [0.71, 1.69, 11.8], [3.78, 5.06, 13.08], [2.92, 2.46, 13.08], [0.32, 3.25, 13.08], [-7.02, 5.84, 13.08], [0.71, 1.68, 14.37], [1.56, 4.26, 14.32], [3.77, 3.52, 15.08], [-6.03, 6.14, 15.16], [-8.19, 5.4, 16.5], [1.61, 2.75, 16.43], [-4.92, 7.18, 16.52], [2.52, 4.55, 16.28], [-6.07, 6.04, 17.89], [3.88, 3.71, 17.54], [1.91, 4.22, 18.44], [0.29, 2.04, 18.47], [-5.12, 5.1, 6.67], [2.88, 7.69, 6.67], [0.19, 8.47, 6.7], [2.04, 5.88, 6.7], [0.68, 6.84, 7.69], [1.55, 9.43, 7.69], [-5.18, 3.51, 8.57], [2.95, 6.1, 8.57], [0.71, 5.34, 9.77], [1.53, 7.94, 9.77], [4.18, 7.11, 9.8], [-6.41, 4.52, 9.8], [2.95, 6.09, 11.07], [-5.18, 3.5, 11.07], [1.52, 9.47, 11.8], [0.71, 6.88, 11.8], [-5.16, 5.06, 13.08], [2.92, 7.65, 13.08], [0.32, 8.43, 13.08], [1.92, 5.84, 13.08], [0.71, 6.89, 14.35], [1.56, 9.46, 14.37], [-5.18, 3.55, 15.13], [2.91, 6.15, 15.07], [0.73, 5.35, 16.34], [1.51, 8.04, 16.58], [4.14, 7.12, 16.32], [-6.34, 4.59, 16.42], [2.86, 6.13, 17.56], [-5.13, 3.48, 17.64], [0.2, 9.78, 18.96], [0.3, 6.42, 18.36], [-0.65, 5.1, 6.67], [-1.59, 2.51, 6.67], [-4.28, 3.29, 6.7], [6.51, 5.88, 6.7], [5.15, 6.84, 7.69], [-2.92, 4.25, 7.69], [-0.71, 3.51, 8.57], [-1.52, 0.91, 8.57], [5.18, 5.34, 9.77], [-2.94, 2.75, 9.77], [-0.29, 1.93, 9.8], [-1.94, 4.52, 9.8], [-1.52, 0.9, 11.07], [-0.71, 3.5, 11.07], [-2.95, 4.28, 11.8], [5.18, 6.88, 11.8], [-0.69, 5.06, 13.08], [-1.55, 2.46, 13.08], [-4.15, 3.25, 13.08], [6.39, 5.84, 13.08], [5.17, 6.89, 14.33], [-2.95, 4.27, 14.33], [-0.69, 3.54, 15.08], [-1.49, 0.96, 15.08], [5.2, 5.37, 16.28], [-2.97, 2.76, 16.41], [-0.23, 2.01, 16.32], [-2.09, 4.53, 16.23], [-1.49, 0.94, 17.49], [-0.69, 3.72, 17.46], [-3.16, 4.32, 18.38], [5.02, 6.47, 18.24], [5.77, 6.03, 31.73], [6.76, 4.29, 31.56], [6.76, 4.3, 29.6], [5.77, 6.03, 28.72], [-1.19, 0.84, 27.35], [6.76, 4.3, 26.09], [5.8, 6.03, 24.78], [-1.21, 0.84, 23.4], [6.71, 4.27, 22.17], [5.55, 5.96, 20.51], [-1.42, 1.0, 20.03], [-0.19, 2.57, 31.73], [0.8, 0.84, 31.56], [0.8, 0.84, 29.6], [-0.19, 2.57, 28.72], [1.79, 2.57, 27.35], [0.8, 0.84, 26.09], [-0.17, 2.55, 24.78], [1.79, 2.55, 23.43], [0.76, 0.77, 22.15], [-0.14, 2.52, 20.67], [2.01, 2.37, 20.13], [2.79, 4.3, 31.73], [3.78, 2.57, 31.56], [3.78, 2.57, 29.6], [2.79, 4.3, 28.72], [4.77, 4.3, 27.35], [3.78, 2.57, 26.09], [2.78, 4.29, 24.8], [4.77, 4.29, 23.43], [3.81, 2.52, 22.32], [2.61, 4.25, 20.76], [4.42, 4.23, 19.97], [-0.19, 9.48, 31.73], [0.8, 7.75, 31.56], [0.8, 7.76, 29.6], [-0.19, 9.48, 28.72], [-7.15, 4.3, 27.35], [0.8, 7.75, 26.09], [-0.2, 9.48, 24.76], [-7.18, 4.3, 23.46], [0.81, 7.79, 22.17], [-0.41, 9.54, 20.76], [-6.49, 4.16, 19.79], [-6.15, 6.03, 31.73], [-5.16, 4.29, 31.56], [-5.16, 4.3, 29.6], [-6.15, 6.03, 28.72], [-4.17, 6.03, 27.35], [-5.16, 4.3, 26.09], [-6.18, 6.04, 24.81], [-4.12, 6.03, 23.47], [-5.22, 4.29, 22.36], [-6.06, 5.93, 20.93], [-4.21, 5.9, 20.13], [-3.17, 7.75, 31.73], [-2.18, 6.02, 31.56], [-2.18, 6.03, 29.6], [-3.17, 7.76, 28.72], [-1.19, 7.75, 27.35], [-2.18, 6.03, 26.09], [-3.15, 7.75, 24.79], [-1.2, 7.76, 23.4], [-2.15, 6.02, 22.22], [-3.25, 7.74, 20.6], [-1.26, 7.73, 19.93], [2.79, 7.75, 31.73], [3.78, 6.02, 31.56], [3.78, 6.03, 29.6], [2.79, 7.76, 28.72], [-4.17, 2.57, 27.35], [3.78, 6.03, 26.09], [2.76, 7.74, 24.82], [-4.12, 2.56, 23.47], [3.8, 6.06, 22.31], [2.86, 7.78, 21.05], [-4.24, 2.7, 20.15], [-3.17, 4.3, 31.73], [-2.18, 2.57, 31.56], [-2.18, 2.57, 29.6], [-3.17, 4.3, 28.72], [-1.19, 4.3, 27.35], [-2.18, 2.57, 26.09], [-3.17, 4.31, 24.8], [-1.18, 4.31, 23.42], [-2.13, 2.67, 22.26], [-3.02, 4.29, 20.67], [-0.99, 4.33, 19.88], [-0.19, 6.03, 31.73], [0.8, 4.29, 31.56], [0.8, 4.3, 29.6], [-0.19, 6.03, 28.72], [1.79, 6.03, 27.35], [0.8, 4.3, 26.09], [-0.18, 6.03, 24.77], [1.79, 6.03, 23.43], [0.85, 4.29, 22.2], [-0.08, 6.11, 20.62], [2.06, 6.17, 20.08]], "relaxed_positions_A": [[8.29, 5.1, 6.67], [-1.59, 7.69, 6.67], [4.66, 3.29, 6.7], [-2.43, 5.88, 6.7], [-3.78, 6.84, 7.69], [6.02, 4.25, 7.69], [-0.71, 8.69, 8.57], [-1.52, 6.1, 8.57], [-3.76, 5.34, 9.77], [-2.94, 7.94, 9.77], [-0.29, 7.11, 9.8], [7.0, 4.52, 9.8], [-1.52, 6.09, 11.07], [-0.71, 8.68, 11.07], [5.99, 4.28, 11.8], [-3.76, 6.88, 11.8], [8.25, 5.06, 13.08], [-1.55, 7.65, 13.08], [4.79, 3.25, 13.08], [-2.55, 5.84, 13.08], [-3.78, 6.87, 14.31], [6.01, 4.28, 14.3], [-0.67, 8.7, 15.1], [-1.6, 6.1, 15.11], [-3.94, 5.36, 16.43], [-3.03, 7.99, 16.28], [-0.23, 7.03, 16.25], [6.99, 4.52, 16.28], [-1.67, 6.06, 17.52], [-0.85, 8.48, 17.54], [6.31, 4.55, 18.33], [-3.49, 7.26, 18.31], [3.82, 5.1, 6.67], [2.88, 2.51, 6.67], [0.19, 3.29, 6.7], [-6.9, 5.88, 6.7], [0.68, 1.66, 7.69], [1.55, 4.25, 7.69], [3.76, 3.51, 8.57], [-5.99, 6.1, 8.57], [-8.23, 5.34, 9.77], [1.53, 2.75, 9.77], [-4.76, 7.11, 9.8], [2.53, 4.52, 9.8], [-5.99, 6.09, 11.07], [3.76, 3.5, 11.07], [1.52, 4.28, 11.8], [0.71, 1.69, 11.8], [3.78, 5.06, 13.08], [2.92, 2.46, 13.08], [0.32, 3.25, 13.08], [-7.02, 5.84, 13.08], [0.74, 1.7, 14.36], [1.52, 4.27, 14.33], [3.73, 3.5, 15.09], [-6.0, 6.14, 15.13], [-8.21, 5.37, 16.53], [1.66, 2.73, 16.43], [-4.93, 7.19, 16.54], [2.52, 4.55, 16.28], [-6.06, 6.06, 17.83], [3.86, 3.72, 17.58], [1.95, 4.16, 18.51], [0.29, 2.08, 18.47], [-5.12, 5.1, 6.67], [2.88, 7.69, 6.67], [0.19, 8.47, 6.7], [2.04, 5.88, 6.7], [0.68, 6.84, 7.69], [1.55, 9.43, 7.69], [-5.18, 3.51, 8.57], [2.95, 6.1, 8.57], [0.71, 5.34, 9.77], [1.53, 7.94, 9.77], [4.18, 7.11, 9.8], [-6.41, 4.52, 9.8], [2.95, 6.09, 11.07], [-5.18, 3.5, 11.07], [1.52, 9.47, 11.8], [0.71, 6.88, 11.8], [-5.16, 5.06, 13.08], [2.92, 7.65, 13.08], [0.32, 8.43, 13.08], [1.92, 5.84, 13.08], [0.72, 6.88, 14.35], [1.53, 9.47, 14.38], [-5.22, 3.52, 15.11], [2.91, 6.13, 15.06], [0.73, 5.31, 16.38], [1.5, 8.01, 16.59], [4.1, 7.12, 16.31], [-6.34, 4.59, 16.41], [2.83, 6.13, 17.54], [-5.19, 3.46, 17.68], [0.17, 9.76, 18.78], [0.29, 6.41, 18.38], [-0.65, 5.1, 6.67], [-1.59, 2.51, 6.67], [-4.28, 3.29, 6.7], [6.51, 5.88, 6.7], [5.15, 6.84, 7.69], [-2.92, 4.25, 7.69], [-0.71, 3.51, 8.57], [-1.52, 0.91, 8.57], [5.18, 5.34, 9.77], [-2.94, 2.75, 9.77], [-0.29, 1.93, 9.8], [-1.94, 4.52, 9.8], [-1.52, 0.9, 11.07], [-0.71, 3.5, 11.07], [-2.95, 4.28, 11.8], [5.18, 6.88, 11.8], [-0.69, 5.06, 13.08], [-1.55, 2.46, 13.08], [-4.15, 3.25, 13.08], [6.39, 5.84, 13.08], [5.2, 6.9, 14.34], [-2.99, 4.29, 14.35], [-0.75, 3.5, 15.09], [-1.47, 0.91, 15.12], [5.16, 5.35, 16.26], [-3.02, 2.73, 16.45], [-0.17, 1.98, 16.28], [-2.12, 4.5, 16.28], [-1.57, 1.07, 17.48], [-0.63, 3.69, 17.47], [-3.08, 4.33, 18.35], [4.93, 6.44, 18.25], [5.83, 5.98, 31.78], [6.82, 4.24, 31.61], [6.82, 4.25, 29.65], [5.83, 5.98, 28.77], [-1.13, 0.79, 27.4], [6.82, 4.25, 26.14], [5.85, 5.98, 24.82], [-1.15, 0.79, 23.44], [6.8, 4.21, 22.25], [5.62, 5.92, 20.45], [-1.31, 0.92, 20.07], [-0.13, 2.52, 31.78], [0.86, 0.79, 31.61], [0.86, 0.79, 29.65], [-0.13, 2.52, 28.77], [1.85, 2.52, 27.4], [0.86, 0.79, 26.14], [-0.12, 2.51, 24.82], [1.84, 2.51, 23.49], [0.83, 0.74, 22.25], [-0.06, 2.48, 20.69], [2.06, 2.3, 20.14], [2.85, 4.25, 31.78], [3.84, 2.52, 31.61], [3.84, 2.52, 29.65], [2.85, 4.25, 28.77], [4.83, 4.25, 27.4], [3.84, 2.52, 26.14], [2.84, 4.25, 24.84], [4.84, 4.25, 23.46], [3.86, 2.46, 22.36], [2.69, 4.2, 20.75], [4.55, 4.11, 20.03], [-0.13, 9.43, 31.78], [0.86, 7.7, 31.61], [0.86, 7.71, 29.65], [-0.13, 9.43, 28.77], [-7.09, 4.25, 27.4], [0.86, 7.7, 26.14], [-0.14, 9.43, 24.83], [-7.12, 4.25, 23.52], [0.86, 7.72, 22.23], [-0.2, 9.49, 20.74], [-6.62, 4.21, 19.92], [-6.09, 5.98, 31.78], [-5.1, 4.24, 31.61], [-5.1, 4.25, 29.65], [-6.09, 5.98, 28.77], [-4.11, 5.98, 27.4], [-5.1, 4.25, 26.14], [-6.12, 5.99, 24.87], [-4.07, 5.98, 23.52], [-5.17, 4.24, 22.41], [-6.03, 5.89, 21.0], [-4.2, 5.84, 20.13], [-3.11, 7.7, 31.78], [-2.12, 5.97, 31.61], [-2.12, 5.98, 29.65], [-3.11, 7.71, 28.77], [-1.13, 7.7, 27.4], [-2.12, 5.98, 26.14], [-3.1, 7.7, 24.84], [-1.14, 7.71, 23.44], [-2.12, 5.98, 22.25], [-3.2, 7.61, 20.71], [-1.25, 7.73, 19.95], [2.85, 7.7, 31.78], [3.84, 5.97, 31.61], [3.84, 5.98, 29.65], [2.85, 7.71, 28.77], [-4.11, 2.52, 27.4], [3.84, 5.98, 26.14], [2.82, 7.69, 24.87], [-4.06, 2.51, 23.49], [3.85, 6.01, 22.33], [2.9, 7.76, 21.03], [-4.21, 2.7, 20.15], [-3.11, 4.25, 31.78], [-2.12, 2.52, 31.61], [-2.12, 2.52, 29.65], [-3.11, 4.25, 28.77], [-1.13, 4.25, 27.4], [-2.12, 2.52, 26.14], [-3.12, 4.25, 24.85], [-1.12, 4.26, 23.44], [-2.08, 2.61, 22.28], [-2.97, 4.26, 20.67], [-0.93, 4.31, 19.89], [-0.13, 5.98, 31.78], [0.86, 4.24, 31.61], [0.86, 4.25, 29.65], [-0.13, 5.98, 28.77], [1.85, 5.98, 27.4], [0.86, 4.25, 26.14], [-0.13, 5.97, 24.81], [1.85, 5.97, 23.47], [0.91, 4.23, 22.24], [-0.01, 6.09, 20.61], [2.1, 6.15, 20.08]], "largest_force_eV_per_A": 0.07}, "notes_on_the_results": {"warnings": ["Hf₃Al₃C₅ has few states at its Fermi level, which its faces, strain or doping can therefore move, and it's calculated without spin–orbit coupling.", "The joined cell has rearranged, moving an atom of Cr in Cr₃C by 1.5 Å, and another search could end elsewhere."]}, "run_times": ["structure search with the learned potential PET-MAD and D3 (227 atoms): 567 s on 16 vCPUs (AMD EPYC).", "r²SCAN+rVV10 relaxation of a slab in our DFT code, 7 runs (99 to 227 atoms): 92 to 2,566 s each on 16 vCPUs (AMD EPYC, Intel Xeon).", "r²SCAN+rVV10 single point of a slab in our DFT code, 3 runs (227 atoms): 772 to 1,240 s each on 60 vCPUs (AMD EPYC, Intel Xeon).", "r²SCAN+rVV10 single point of a slab in our DFT code, 4 runs (99 to 128 atoms): 383 to 632 s each on 16 vCPUs (Intel Xeon)."]}